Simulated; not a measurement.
{"formula": "ZrTiSn", "space_group": "P4/nmm", "property": "plasma frequency and Fermi velocity", "method": {"name": "r²SCAN", "program": "The DFT code and BoltzTraP2 26.3.1", "known_error": "In our tests on 28 metals, its plasma frequencies missed the measured ones by 13% in the median and were mostly too high, most of all in the magnets Fe and FeSn, at 1.7 and 2.6 times the measured."}, "notes": ["BoltzTraP2 interpolated the bands from 160 irreducible k-points. The sums over the Fermi surface are at 300 K, without spin–orbit coupling. The plasma frequency is Drude's, unscreened. All electrons are taken to have one mean free path λ, which isn't calculated. Correlations that make electrons heavier are left out.", "These are the figures of the magnetic order that is given, and can change much with that order.", "The remaining notes are on the crystal's structure and ground state.", "r²SCAN can give a metal moments that are too large, or that the real one lacks, and can choose the wrong order."], "caution": "The crystal's structure or ground state is in some doubt; see the notes after the results.", "structure": {"origin_choice": 2, "cell": {"a": 4.033, "c": 7.787}, "sites": [["Zr", "2c", 0.25, 0.25, 0.358], ["Ti", "2a", 0.75, 0.25, 0], ["Sn", "2c", 0.25, 0.25, 0.7383]], "relaxed_in": "r²SCAN", "starting_structure": "a calculated one from the Alexandria database"}, "values": {"plasma_frequency_eV": 3.23, "rms_fermi_velocity_1e5_m_per_s": 3.99, "resistivity_times_mean_free_path_1e-16_ohm_m2": 19.7, "lowest_plasma_frequency_eV": 2.23, "highest_plasma_frequency_eV": 3.63, "resistivity_times_mean_free_path_along_best_axis_1e-16_ohm_m2": 16.0, "resistivity_times_mean_free_path_along_worst_axis_1e-16_ohm_m2": 36.7, "spin_polarisation_of_current_percent": -1}, "ground_state": {"method": "r²SCAN", "program": "dft", "energy_above_hull_meV_per_atom": 0, "magnetic_order": "ferromagnetic", "kind_of_order_is_decided_in_this_method": false}, "notes_on_the_results": {"notes": ["The plasma frequency is 3.63 eV in the ab plane and 2.23 along c, with a root mean square of 3.23.", "The resistivity times λ is 16.0 × 10⁻¹⁶ Ω m² in the ab plane and 36.7 along c, with a harmonic mean of 19.7.", "The mean plasma frequency is 2.27 eV for the majority spin and 2.29 eV for the minority spin, which add in squares. In these sums the two spins have 0.26 and 0.27 states per eV and atom, with root-mean-square velocities of 4.01 and 3.97 × 10⁵ m/s. With one relaxation time, the current's spin polarisation is 1%, in favour of the minority spin.", "The remaining notes are on the crystal's structure and ground state.", "Learned potentials relaxed some other structures of this formula and put them higher, and DFT didn't calculate them, so one may still be lower.", "The magnetic order is undecided, since the lowest states are too close to rank with confidence.", "A non-collinear magnetic order, of which none was calculated, is likely to be lower."]}, "run_times": {"this_property": ["r²SCAN single point with band energies, 3 runs (6 atoms, 864 k-points, spin-polarised): from 9 s (bands at 160 k-points) to 13 s (bands at 320 k-points) on 16 vCPUs, summing to 34 s.", "BoltzTraP2, band interpolation and Boltzmann transport, 2 runs (6 atoms, 11 bands): 4 s (72 irreducible k-points) and 4 s (160 irreducible k-points) on 4 vCPUs (AMD EPYC).", "Together these used 9.6 vCPU-minutes."]}}